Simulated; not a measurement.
{"formula": "ZrTiAu2Ge4", "space_group": "P4mm", "property": "plasma frequency and Fermi velocity", "method": {"name": "r²SCAN", "program": "The DFT code and BoltzTraP2 26.3.1", "known_error": "In our tests on 28 metals, its plasma frequencies missed the measured ones by 13% in the median and were mostly too high, most of all in the magnets Fe and FeSn, at 1.7 and 2.6 times the measured."}, "notes": ["BoltzTraP2 interpolated the bands from 936 irreducible k-points. The sums over the Fermi surface are at 300 K, without spin–orbit coupling. The plasma frequency is Drude's, unscreened. All electrons are taken to have one mean free path λ, which isn't calculated. Correlations that make electrons heavier are left out."], "structure": {"cell": {"a": 3.871, "c": 9.306}, "sites": [["Zr", "1a", 0, 0, 0], ["Ti", "1b", 0.5, 0.5, 0.4509], ["Au", "2c", 0.5, 0, 0.7174], ["Ge", "1a", 0, 0, 0.509], ["Ge", "1b", 0.5, 0.5, 0.9299], ["Ge", "2c", 0.5, 0, 0.2348]], "relaxed_in": "r²SCAN", "starting_structure": "a calculated one from the Open Quantum Materials Database"}, "values": {"plasma_frequency_eV": 3.84, "rms_fermi_velocity_1e5_m_per_s": 4.96, "resistivity_times_mean_free_path_1e-16_ohm_m2": 17.3, "lowest_plasma_frequency_eV": 3.56, "highest_plasma_frequency_eV": 3.97, "resistivity_times_mean_free_path_along_best_axis_1e-16_ohm_m2": 16.7, "resistivity_times_mean_free_path_along_worst_axis_1e-16_ohm_m2": 18.7}, "ground_state": {"method": "r²SCAN", "program": "dft", "energy_above_hull_meV_per_atom": 113, "magnetic_order": "none"}, "notes_on_the_results": {"notes": ["The plasma frequency is 3.97 eV in the ab plane and 3.56 along c, with a root mean square of 3.84. On their own k-mesh, these sums have 0.40 states per eV and atom at the Fermi level.", "The resistivity times λ is 16.7 × 10⁻¹⁶ Ω m² in the ab plane and 18.7 along c, with a harmonic mean of 17.3."]}, "run_times": {"this_property": ["r²SCAN single point with band energies, 2 runs (8 atoms, 294 k-points): 21 s (bands at 72 k-points) and 31 s (bands at 147 k-points) on 4 vCPUs (Intel Xeon).", "r²SCAN single point with band energies, 5 runs (8 atoms, 294 k-points): from 7 s (bands at 360 k-points) to 31 s (bands at 936 k-points) on 16 vCPUs, summing to 85 s.", "BoltzTraP2, band interpolation and Boltzmann transport, 4 runs (8 atoms, 5 bands): from 2 s (72 irreducible k-points) to 8 s (936 irreducible k-points) on 4 vCPUs (AMD EPYC), summing to 18 s.", "Together these used 27 vCPU-minutes."]}}